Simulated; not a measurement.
{"formula": "CaCu2AlS4", "space_group": "I-42m", "property": "electric field gradients and quadrupole couplings", "method": {"name": "r²SCAN", "program": "dft", "known_error": "In our tests on 74 crystals, none a known magnet or with a U, 83 quadrupole couplings lay typically 10% from the measured ones, but small ones can be far off, and in four salts with nearly degenerate d orbitals Fe's Mössbauer splittings were mostly 1.6 to 3 times too large."}, "notes": ["The gradients are for atoms at rest. Vzz is the tensor's principal value of largest size. A coupling is the size of eQVzz/h, for the isotope's tabulated quadrupole moment Q (Stone, IAEA, INDC(NDS)-0833, 2021).", "The gradients are those of the magnetic state, whose order, uneven filling of the orbitals or slight distortion can give a site a gradient or an asymmetry that the structure's symmetry forbids. Where it makes a site's atoms differ, the largest is given. An NQR line leaves out the hyperfine field of that order, which would split it."], "caution": "Some of these results are doubtful; see the notes after them.", "structure": {"cell": {"a": 6.311, "c": 7.541}, "sites": [["Ca", "2a", 0, 0, 0], ["Cu", "4d", 0, 0.5, 0.25], ["Al", "2b", 0, 0, 0.5], ["S", "8i", 0.2066, 0.2066, 0.3305]], "relaxed_in": "r²SCAN", "starting_structure": "a calculated one from the Alexandria database"}, "values": {"sites": {"Ca": {"Vzz_1e21_V_per_m2": 0.39, "asymmetry": 0.0, "isotope": "43Ca", "quadrupole_coupling_size_MHz": 0.38, "highest_NQR_line_MHz": 0.081}, "Cu": {"Vzz_1e21_V_per_m2": 2.03, "asymmetry": 0.0, "Vzz_axis": "along c", "isotope": "63Cu", "quadrupole_coupling_size_MHz": 10.8, "highest_NQR_line_MHz": 5.41}, "Al": {"Vzz_1e21_V_per_m2": 0.19, "asymmetry": 0.0, "isotope": "27Al", "quadrupole_coupling_size_MHz": 0.663, "highest_NQR_line_MHz": 0.199}, "S": {"Vzz_1e21_V_per_m2": -6.28, "asymmetry": 0.76, "isotope": "33S", "quadrupole_coupling_size_MHz": 10.5, "highest_NQR_line_MHz": 5.76}}}, "ground_state": {"method": "r²SCAN", "program": "dft", "energy_above_hull_meV_per_atom": 89, "magnetic_order": "antiferromagnetic", "kind_of_order_is_decided_in_this_method": false}, "notes_on_the_results": {"notes": ["By Löwdin's projections, Cu's d orbitals hold 9.69 electrons, and dxy + dx²−y² − (dxz + dyz)/2 − dz² is −0.18, with z along the axis of Vzz. These counts move charge from anions to cations, so they compare only between sites with like neighbours, and to about 0.03 electron. A positive imbalance makes Vzz more positive, but uneven p orbitals, which aren't counted, often outweigh it.", "At Ca, Al and S, a coarser mesh of k-points may change the gradient by up to a quarter, or by 0.04 × 10²¹ V/m² where it is small.", "The remaining notes are on the crystal's structure and ground state.", "The magnetic order is undecided, since the lowest states are too close to rank with confidence. Only some starts reach its moments, and DFT often gives such a metal moments that the real one lacks, so this one's may not be real."]}, "run_times": {"this_property": ["r²SCAN single point with electric field gradients, 2 runs (16 atoms, spin-polarised): 28 s (288 k-points) and 32 s (588 k-points) on 16 vCPUs (AMD EPYC).", "r²SCAN single point (16 atoms, 288 k-points, spin-polarised): 34 s on 16 vCPUs (AMD EPYC).", "Together these used 25 vCPU-minutes."]}}